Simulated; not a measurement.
{"formula": "CdSnP2", "space_group": "I-42d", "property": "relaxed structure and ground state", "method": {"name": "AM05", "program": "VASP 6.6.1", "in_general": "The crystal is relaxed with density functional theory in VASP, a plane-wave PAW code, using AM05, a GGA functional, with spin. DFT starts from a learned potential's guess (PET-MAD or PET-OMat) where that lies near the starting structure, and from the starting structure too where the guess goes far. A few collinear magnetic orders are tried wherever a moment survives, and the relaxation keeps the starting symmetry unless such an order lowers it. All this is at 0 K, for perfectly ordered crystals, without zero-point energy, spin–orbit coupling, a Hubbard U or long-range dispersion forces. VASP gives the energies, forces and stresses, and our own optimiser moves the atoms and the cell, with the stress corrected for the finite cutoff."}, "values": {"volume_Å3_per_atom": 25.16, "density_g_per_cm3": 4.84, "formation_energy_eV_per_atom": -0.102, "band_gap_eV": 0.42, "least_direct_gap_eV": 0.42, "magnetic_order": "none"}, "structure": {"cell": {"a": 5.894, "c": 11.585}, "sites": [["Cd", "4a", 0, 0, 0], ["Sn", "4b", 0, 0, 0.5], ["P", "8d", 0.2546, 0.25, 0.125]], "relaxed_in": "AM05", "starting_structure": "a calculated one from the Materials Project", "before_relaxation": {"space_group": "I-42d", "cell": {"a": 5.931, "c": 11.618}, "sites": [["Cd", "4a", 0, 0, 0], ["Sn", "4b", 0, 0, 0.5], ["P", "8d", 0.2582, 0.25, 0.125]]}}, "notes_on_the_results": {"notes": ["Relaxed CdSnP₂: space group I-42d, 8 atoms in the primitive cell, 25.16 Å³ per atom, 4.84 g/cm³", "Neighbours: Cd has 4 P at 2.55 Å [CdP₄ tetrahedron]. Sn has 4 P at 2.52 Å [SnP₄ tetrahedron]. P has 2 Sn at 2.52 Å and 2 Cd at 2.55 Å.", "Formation energy: −0.102 eV per atom, from hcp Cd (space group P6_3/mmc), grey Sn (space group Fd-3m) and black P (space group Cmce; measured enthalpies start from red P or else from white P, which lies higher).", "Magnetism: no moments survive from a start with parallel spins.", "Band gap (AM05): 0.42 eV, direct, at Γ."]}, "run_times": {"this_calculation": ["VASP, AM05 single point, 3 runs (8 atoms): from 21 s (3×3×3 k-mesh, spin-polarised, light settings) to 55 s (128 k-points) on 16 vCPUs (AMD EPYC), summing to 2.1 min.", "The learned potential PET-OMat, finite-difference Hessian to precondition DFT's relaxation (8 atoms): 9 s on 4 vCPUs (AMD EPYC).", "VASP, AM05 relaxation (8 atoms, 75 k-points, 3 steps): 66 s on 16 vCPUs (AMD EPYC).", "VASP, AM05 single point with band energies (8 atoms, 5×5×5 k-mesh, bands at 73 k-points): 91 s on 16 vCPUs (AMD EPYC).", "Together these used 76 vCPU-minutes."]}}